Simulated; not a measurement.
{"material": "amorphous As₄₆Te₅₄", "nominal_atomic_percent": {"As": 46.0, "Te": 54.0}, "how_its_cells_were_made": "A learned potential (a NEP) cooled 6 melts of about 100 atoms (starting temperature 1200 K) at 0.7 K/ps, under 0.3 GPa, and another, PET-MAD, annealed them. VASP, in r²SCAN+rVV10 without spin, then relaxed each glass's atoms and volume at 0 K. The melts were cooled under a load, which was chosen to bring six trial glasses near their measured densities. So fast a quench leaves more disorder than a real glass has, and the composition may really crystallise or unmix.", "cells": 6, "density": {"method": "The volume that VASP's r²SCAN+rVV10 gave after the learned potential's quench.", "known_error": "It was about 4% under the measured density in 32 chalcogenide glasses and films.", "g_per_cm3": 5.35}, "thermal_conductivity": {"method": "Calculated by the harmonic theory of Allen and Feldman, in r²SCAN+rVV10 without spin, by our plane-wave PAW DFT code. That relaxed each cell's atoms again at its volume, to 0.003 eV/Å, and found its force constants by perturbation theory, at 300 eV and Γ. They were interpolated to 4×4×4 wavevectors, with the long-ranged forces of the Born charges. Those forces are left out in cells 2, 3 and 6, where the filled and empty levels at that k-point, which may be a defect's, lie within 0.5 eV, and the levels there are smeared by 0.05 eV. A mode's diffusivity sums its couplings to the others by the heat flux, and we gave that sum's delta function a Gaussian's standard deviation of 0.3 to 0.31 meV, which is four spacings of the lower half of the modes. The modes have Bose–Einstein statistics, and the structure is frozen at every temperature. Anharmonicity, the long free paths of sound waves, any electrons' heat and a film's interfaces are left out.", "known_error": "It usually reads low, and it failed its check on changes. For about 35 chalcogenide glasses and films at room temperature, it gave a median of about 0.75 of the measured value, and 0.6 to 1.15 for eight in ten. Most bulk selenides read about 0.7, as did Ge₂Sb₂Te₅, the best-measured film, while one laboratory's films and two Te-rich glasses mostly read high. It followed the changes among bulk Ge–Ga–Se glasses, but among like tellurides it did worse than assuming none. Other temperatures are unchecked, and many such glasses soften or crystallise below 600 K.", "numerical_tests": "In tests on about ten chalcogenide cells, another k-point moved the value at 300 K by up to 4%, and the recommended 500 eV by about 1% at most. Leaving out the Born charges' forces lowered it by 2 to 6%. VASP's force constants, with our own sum, gave 7% more in one cell. Twice the atoms moved GeSe₂'s by −1 ± 3%.", "cautions": ["Some of these results are doubtful; see the notes after them."], "at_300_k_w_per_m_k": 0.131, "its_standard_error_over_the_cells": 0.003, "by_cell_at_300_k_w_per_m_k": {"1": 0.127, "2": 0.14, "3": 0.14, "4": 0.127, "5": 0.128, "6": 0.125}, "thermal_diffusivity_at_300_k_mm2_per_s": 0.105, "by_temperature_w_per_m_k": {"100 K": 0.123, "150 K": 0.128, "200 K": 0.13, "250 K": 0.131, "300 K": 0.131, "400 K": 0.132, "500 K": 0.132, "600 K": 0.132}, "notes_on_the_results": {"cautions": ["In cells 1, 4 and 5, some interpolated modes away from Γ are imaginary, and are left out."]}}, "minimum_thermal_conductivity": {"method": "Cahill and Pohl's formula, for comparison, with the speeds of sound from Voigt's averages of VASP's r²SCAN+rVV10 elastic constants. For those a learned potential proposed how the ions follow a strain.", "known_error": "It reads high. For about 35 chalcogenides, the value at 300 K was a median 1.3 times the measured one, and 1.1 to 2.1 for eight in ten. Such cells' Young's moduli average about 14% under the measured ones, so the speeds are probably a little low.", "longitudinal_and_transverse_speeds_km_per_s": [2.22, 1.2], "at_300_k_w_per_m_k": 0.25, "at_high_temperature_w_per_m_k": 0.26}, "thermodynamics": {"method": "Our harmonic sums over the same r²SCAN+rVV10 modes of our DFT code, at constant volume.", "known_error": "They weren't checked against measurements. They leave out anharmonicity, expansion, the glass transition and the configurational entropy.", "heat_capacity_j_per_g_k": {"100 K": 0.187, "150 K": 0.213, "200 K": 0.224, "250 K": 0.23, "300 K": 0.233, "400 K": 0.237, "500 K": 0.238, "600 K": 0.239}, "vibrational_entropy_at_300_k_j_per_k_and_mole_of_atoms": 46.3, "zero_point_energy_mev_per_atom": 21.3}, "vibrations": {"method": "Our sums over the same harmonic r²SCAN+rVV10 modes and Allen–Feldman diffusivities of our DFT code, with the cells pooled. A participation ratio is 1 where all atoms share a mode's energy equally.", "known_error": "They weren't checked against measurements. In four cells of various glasses, VASP's wavenumbers agreed within about 5 cm⁻¹ (root mean square). So small a cell describes the lowest band poorly, and overstates a localised mode's participation ratio.", "columns": ["per cent of the modes", "their mean diffusivity in mm²/s", "per cent of the conductivity at 300 K", "their mean participation ratio at Γ", "per cent of the infrared intensity at Γ, by the Born charges of cells 1, 4 and 5"], "by_wavenumber_per_cm": {"0 to 20": [3.6, 0.415, 14.8, 0.37, 1.3], "20 to 40": [11.5, 0.251, 28.4, 0.43, 4.2], "40 to 60": [14.1, 0.171, 23.6, 0.42, 6.7], "60 to 80": [13.8, 0.123, 16.6, 0.42, 10.1], "80 to 100": [9.9, 0.082, 7.8, 0.36, 8.1], "100 to 120": [5.7, 0.04, 2.2, 0.22, 8.7], "120 to 140": [3.2, 0.019, 0.6, 0.11, 10.1], "140 to 160": [4.2, 0.017, 0.7, 0.08, 9.1], "160 to 180": [7.6, 0.021, 1.5, 0.12, 18.9], "180 to 200": [10.2, 0.022, 2.1, 0.14, 11.8], "200 to 220": [8.3, 0.017, 1.3, 0.12, 6.2], "220 to 240": [5.5, 0.008, 0.4, 0.07, 3.1], "240 to 260": [2.4, 0.003, 0.1, 0.04, 1.5], "260 to 280": [0.1, 0.0, 0.0, 0.03, 0.0]}}, "dielectric_response": {"method": "Perturbation theory in r²SCAN+rVV10 by our DFT code, on one shifted k-point, with the ions' part from the harmonic modes at Γ. One soft mode can dominate that part in a cell, so these are medians over cells 1, 4 and 5.", "known_error": "These weren't checked against measurements, and defect levels in a quenched cell's gap can inflate them. In 99 chalcogenide cells the electronic constant was a median 6% above that of a method in VASP, and the static one 9%. In cells 1, 4 and 5, the program warned that the k-points may be too few for this response.", "electronic_dielectric_constant": 15.8, "static_dielectric_constant": 26.5, "mean_born_charges_e": {"As": 0.8, "Te": -0.68}}, "run_times": ["r²SCAN+rVV10 relaxation, perturbation theory with a field and Allen–Feldman sums in our DFT code, 3 runs (100 atoms): 2,386 to 2,867 s each on 16 vCPUs (AMD EPYC).", "r²SCAN+rVV10 relaxation, perturbation theory and Allen–Feldman sums in our DFT code, 3 runs (100 atoms): 1,275 to 2,681 s each on 16 vCPUs (AMD EPYC)."]}